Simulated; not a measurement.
{"material": "TiAl(101) on Pd-ended PdCoO₂(0001) (delafossite structure)", "family": "metal films on ceramics with which they would react", "design": {"metal": "TiAl(101)", "substrate": "PdCoO2(0001):Pd"}, "interface": "TiAl(101) on Pd-ended PdCoO₂(0001) (delafossite structure)", "metal_structure": "L1₀", "model": "A clean film on a clean face, at 0 K. It is strained to a common cell with at least six of its atoms to a layer, and never to a smaller one or a multiple of that, even where the two lattices match, so it usually meets the face at many different sites. The work of adhesion is the work to part them, or twice the metal's surface energy if that is less. The contact angle follows from it by the Young–Dupré equation.", "method": "r²SCAN+rVV10 with PAW at 450 eV, in the DFT code. The learned potential PET-MAD searched for the face's reconstruction and the film's placing, and DFT relaxed the lowest that it found, with the ceramic's lower half held and the film's outer layers rigid. There is no dipole correction. Each material's crystal and surface energy, and an insulator's band edges, were calculated once beforehand, and aren't among this design's timed runs.", "check_against_measurements": {"summary": "This method failed its check. On 45 pairs that would react, changes in the work of adhesion were 1.3 J/m² from those of liquid drops, mostly read at second hand, where 0.45 was allowed and predicting none gives 0.94. Under half of the large changes had the right sign. The drops' works were divided by 0.78, for temperature. A real drop lies on the products of its reaction, while this film lies on the unreacted crystal. The angle was not scored, and the height and any barrier are unchecked.", "properties": {}}, "warnings": ["This face's ending names its highest atoms, or an ionic crystal's highest cation, which needn't make up its whole outer plane.", "The film is perfectly ordered, and none of its elements is let gather at a face. Its contact angle is only formal."], "caution": "Some of these results are doubtful; see the notes after them.", "work_of_adhesion_J_per_m2": 4.09, "work_to_part_J_per_m2": 5.68, "work_to_part_before_sides_relax_J_per_m2": 5.93, "work_to_part_by_PET_MAD_J_per_m2": 4.84, "given_back_as_sides_relax_J_per_m2": {"film": 0.11, "ceramic": 0.14}, "contact_angle_degrees": 0, "metal_surface_energy_J_per_m2": 2.05, "ceramic_surface_energy_mean_of_both_faces_J_per_m2": 2.5, "first_layer_above_highest_ceramic_atom_angstrom": 1.98, "first_layer_to_nearest_ceramic_atom": {"Al–Pd": {"least_angstrom": 2.31, "mean_angstrom": 2.41, "film_atoms": 5, "film_atoms_near_the_least": 5, "near_means_within_angstrom": 0.35}, "Al–O": {"least_angstrom": 4.32, "mean_angstrom": 4.39, "film_atoms": 5, "film_atoms_near_the_least": 5, "near_means_within_angstrom": 0.35}, "Al–Co": {"least_angstrom": 5.15, "mean_angstrom": 5.31, "film_atoms": 5, "film_atoms_near_the_least": 4, "near_means_within_angstrom": 0.35}, "Ti–Pd": {"least_angstrom": 2.35, "mean_angstrom": 2.41, "film_atoms": 5, "film_atoms_near_the_least": 5, "near_means_within_angstrom": 0.35}, "Ti–O": {"least_angstrom": 4.3, "mean_angstrom": 4.33, "film_atoms": 5, "film_atoms_near_the_least": 5, "near_means_within_angstrom": 0.35}, "Ti–Co": {"least_angstrom": 5.18, "mean_angstrom": 5.25, "film_atoms": 5, "film_atoms_near_the_least": 5, "near_means_within_angstrom": 0.35}}, "in_the_top_angstrom_of_a_cell_of_the_bare_face": "1 Pd", "area_angstrom2": 68.6, "film_principal_strains": [0.0621, -0.0673], "angle_as_laid_between_film_shortest_in_plane_bond_and_face_shortest_repeat_degrees": 19.1, "k_mesh": [4, 3, 1], "crystals": ["PdCoO₂ is indexed in R-3m, with a = 2.814 Å, c = 17.721 Å, as DFT relaxed it. It started from the Materials Project's entry mp-18919, which PET-MAD relaxed first.", "TiAl is indexed in P4/mmm, with a = 2.806 Å, c = 4.057 Å, as DFT relaxed it. It started from the Materials Project's entry mp-1953, which PET-MAD relaxed first."], "structure_relaxed_by_PET_MAD": {"cell_angstrom": [[5.627, 4.873, 0.0], [-8.441, 4.873, 0.0], [0.0, 0.0, 29.953]], "elements": ["Pd", "Pd", "Pd", "Pd", "Pd", "Pd", "Pd", "Pd", "Pd", "Pd", "O", "O", "O", "O", "O", "O", "O", "O", "O", "O", "Co", "Co", "Co", "Co", "Co", "Co", "Co", "Co", "Co", "Co", "O", "O", "O", "O", "O", "O", "O", "O", "O", "O", "Pd", "Pd", "Pd", "Pd", "Pd", "Pd", "Pd", "Pd", "Pd", "Pd", "O", "O", "O", "O", "O", "O", "O", "O", "O", "O", "Co", "Co", "Co", "Co", "Co", "Co", "Co", "Co", "Co", "Co", "O", "O", "O", "O", "O", "O", "O", "O", "O", "O", "Ti", "Ti", "Ti", "Ti", "Ti", "Al", "Al", "Al", "Al", "Al", "Ti", "Ti", "Ti", "Ti", "Ti", "Al", "Al", "Al", "Al", "Al", "Ti", "Ti", "Ti", "Ti", "Ti", "Al", "Al", "Al", "Al", "Al", "Ti", "Ti", "Ti", "Ti", "Ti", "Al", "Al", "Al", "Al", "Al"], "positions_angstrom": [[-4.346, 4.021, 15.382], [-3.009, 6.3, 15.42], [2.917, 6.635, 15.413], [-1.387, 4.08, 15.396], [-0.023, 6.489, 15.487], [0.027, 1.659, 15.393], [1.484, 4.269, 15.435], [-1.444, 8.794, 15.403], [-5.79, 6.545, 15.386], [4.301, 4.034, 15.401], [-4.233, 4.065, 13.251], [-2.826, 6.494, 13.275], [2.81, 6.5, 13.264], [-1.409, 4.06, 13.255], [-0.007, 6.499, 13.285], [-0.004, 1.626, 13.262], [1.408, 4.067, 13.274], [-1.414, 8.935, 13.266], [-5.636, 6.503, 13.251], [4.217, 4.061, 13.255], [-5.638, 4.876, 12.305], [-4.227, 7.312, 12.311], [1.397, 7.309, 12.316], [-2.821, 4.874, 12.309], [-1.414, 7.307, 12.321], [-1.413, 2.439, 12.306], [-0.004, 4.878, 12.318], [-2.82, 9.747, 12.31], [1.4, 2.443, 12.309], [2.809, 4.876, 12.314], [-5.636, 3.246, 11.356], [-4.226, 5.687, 11.351], [1.402, 5.688, 11.357], [-2.822, 3.248, 11.352], [-1.411, 5.687, 11.357], [-1.41, 0.813, 11.352], [-0.003, 3.256, 11.353], [-2.815, 8.122, 11.355], [-7.043, 5.691, 11.35], [2.809, 3.253, 11.352], [-5.627, 3.249, 9.357], [-4.221, 5.686, 9.357], [1.407, 5.686, 9.357], [-2.814, 3.249, 9.357], [-1.407, 5.686, 9.357], [-1.407, 0.812, 9.357], [0.0, 3.249, 9.357], [-2.814, 8.123, 9.357], [-7.034, 5.686, 9.357], [2.814, 3.249, 9.357], [0.006, 8.117, 7.378], [-4.215, 5.68, 7.378], [1.413, 5.68, 7.378], [-2.808, 3.243, 7.378], [-1.401, 5.68, 7.378], [4.226, 5.68, 7.378], [0.006, 3.243, 7.378], [-2.808, 8.117, 7.378], [-7.028, 5.68, 7.378], [2.82, 3.243, 7.378], [-4.214, 4.055, 6.389], [-2.807, 6.492, 6.389], [2.821, 6.492, 6.389], [-1.4, 4.055, 6.389], [0.007, 6.492, 6.389], [0.007, 1.618, 6.389], [1.414, 4.055, 6.389], [-1.4, 8.928, 6.389], [-5.62, 6.492, 6.389], [4.228, 4.055, 6.389], [-5.62, 4.867, 5.5], [-4.213, 7.304, 5.5], [1.414, 7.304, 5.5], [-2.807, 4.867, 5.5], [-1.4, 7.304, 5.5], [-1.4, 2.43, 5.5], [0.007, 4.867, 5.5], [-2.807, 9.74, 5.5], [1.414, 2.43, 5.5], [2.821, 4.867, 5.5], [1.926, 6.033, 17.522], [2.648, 9.016, 17.486], [-1.927, 10.056, 17.482], [3.229, 12.117, 17.51], [-1.348, 12.747, 17.472], [5.132, 9.921, 17.475], [0.098, 8.13, 17.44], [-4.49, 9.03, 17.714], [0.761, 10.94, 17.508], [4.463, 7.022, 17.463], [-0.836, 6.681, 19.822], [-0.29, 9.612, 19.803], [3.617, 5.742, 19.864], [0.256, 12.502, 19.853], [4.221, 8.635, 19.834], [6.737, 9.575, 19.819], [1.68, 7.692, 19.8], [-2.83, 8.664, 19.85], [2.26, 10.601, 19.806], [-2.282, 11.546, 19.838], [0.697, 6.331, 22.145], [1.26, 9.255, 22.145], [-3.242, 10.23, 22.145], [1.822, 12.179, 22.145], [5.762, 8.28, 22.145], [8.294, 9.255, 22.145], [3.229, 7.306, 22.145], [-1.273, 8.28, 22.145], [3.792, 10.23, 22.145], [-0.71, 11.204, 22.145], [2.154, 6.015, 24.452], [2.717, 8.94, 24.452], [-1.785, 9.914, 24.452], [3.279, 11.864, 24.452], [-1.223, 12.838, 24.452], [5.249, 9.914, 24.452], [0.184, 7.965, 24.452], [-4.318, 8.939, 24.452], [0.747, 10.889, 24.452], [4.686, 6.99, 24.452]]}, "structure_relaxed_by_DFT": {"cell_angstrom": [[5.627, 4.873, 0.0], [-8.441, 4.873, 0.0], [0.0, 0.0, 29.953]], "elements": ["Pd", "Pd", "Pd", "Pd", "Pd", "Pd", "Pd", "Pd", "Pd", "Pd", "O", "O", "O", "O", "O", "O", "O", "O", "O", "O", "Co", "Co", "Co", "Co", "Co", "Co", "Co", "Co", "Co", "Co", "O", "O", "O", "O", "O", "O", "O", "O", "O", "O", "Pd", "Pd", "Pd", "Pd", "Pd", "Pd", "Pd", "Pd", "Pd", "Pd", "O", "O", "O", "O", "O", "O", "O", "O", "O", "O", "Co", "Co", "Co", "Co", "Co", "Co", "Co", "Co", "Co", "Co", "O", "O", "O", "O", "O", "O", "O", "O", "O", "O", "Ti", "Ti", "Ti", "Ti", "Ti", "Al", "Al", "Al", "Al", "Al", "Ti", "Ti", "Ti", "Ti", "Ti", "Al", "Al", "Al", "Al", "Al", "Ti", "Ti", "Ti", "Ti", "Ti", "Al", "Al", "Al", "Al", "Al", "Ti", "Ti", "Ti", "Ti", "Ti", "Al", "Al", "Al", "Al", "Al"], "positions_angstrom": [[-4.35, 4.051, 15.383], [-2.961, 6.28, 15.401], [2.932, 6.667, 15.407], [-1.341, 4.084, 15.424], [0.045, 6.468, 15.504], [0.039, 1.662, 15.393], [1.563, 4.263, 15.428], [-1.402, 8.775, 15.414], [-5.775, 6.552, 15.379], [4.391, 4.013, 15.402], [-4.22, 4.064, 13.262], [-2.812, 6.505, 13.27], [2.814, 6.5, 13.272], [-1.4, 4.061, 13.272], [0.002, 6.501, 13.293], [0.007, 1.629, 13.27], [1.418, 4.067, 13.278], [-1.402, 8.943, 13.276], [-5.622, 6.508, 13.255], [4.225, 4.064, 13.264], [-5.624, 4.881, 12.306], [-4.214, 7.319, 12.305], [1.406, 7.311, 12.316], [-2.808, 4.874, 12.309], [-1.403, 7.313, 12.32], [-1.405, 2.442, 12.309], [0.005, 4.881, 12.321], [-2.809, 9.752, 12.309], [1.412, 2.444, 12.308], [2.818, 4.877, 12.309], [-5.627, 3.25, 11.352], [-4.214, 5.689, 11.347], [1.407, 5.689, 11.353], [-2.814, 3.25, 11.349], [-1.401, 5.691, 11.354], [-1.403, 0.815, 11.348], [0.001, 3.257, 11.351], [-2.806, 8.129, 11.349], [-7.031, 5.694, 11.348], [2.817, 3.255, 11.346], [-5.627, 3.249, 9.357], [-4.221, 5.686, 9.357], [1.407, 5.686, 9.357], [-2.814, 3.249, 9.357], [-1.407, 5.686, 9.357], [-1.407, 0.812, 9.357], [0.0, 3.249, 9.357], [-2.814, 8.123, 9.357], [-7.034, 5.686, 9.357], [2.814, 3.249, 9.357], [0.006, 8.117, 7.378], [-4.215, 5.68, 7.378], [1.413, 5.68, 7.378], [-2.808, 3.243, 7.378], [-1.401, 5.68, 7.378], [4.226, 5.68, 7.378], [0.006, 3.243, 7.378], [-2.808, 8.117, 7.378], [-7.028, 5.68, 7.378], [2.82, 3.243, 7.378], [-4.214, 4.055, 6.389], [-2.807, 6.492, 6.389], [2.821, 6.492, 6.389], [-1.4, 4.055, 6.389], [0.007, 6.492, 6.389], [0.007, 1.618, 6.389], [1.414, 4.055, 6.389], [-1.4, 8.928, 6.389], [-5.62, 6.492, 6.389], [4.228, 4.055, 6.389], [-5.62, 4.867, 5.5], [-4.213, 7.304, 5.5], [1.414, 7.304, 5.5], [-2.807, 4.867, 5.5], [-1.4, 7.304, 5.5], [-1.4, 2.43, 5.5], [0.007, 4.867, 5.5], [-2.807, 9.74, 5.5], [1.414, 2.43, 5.5], [2.821, 4.867, 5.5], [1.936, 6.043, 17.502], [2.649, 9.004, 17.428], [-1.985, 10.012, 17.467], [3.178, 12.1, 17.49], [-1.39, 12.75, 17.456], [5.112, 9.967, 17.484], [0.093, 8.103, 17.436], [-4.539, 9.005, 17.658], [0.705, 10.902, 17.493], [4.457, 7.013, 17.447], [-0.868, 6.704, 19.762], [-0.322, 9.629, 19.759], [3.609, 5.742, 19.8], [0.235, 12.513, 19.796], [4.205, 8.635, 19.779], [6.719, 9.585, 19.749], [1.66, 7.697, 19.728], [-2.858, 8.664, 19.786], [2.235, 10.595, 19.735], [-2.302, 11.547, 19.779], [0.709, 6.329, 22.063], [1.272, 9.253, 22.063], [-3.23, 10.228, 22.063], [1.834, 12.177, 22.063], [5.773, 8.279, 22.063], [8.306, 9.253, 22.063], [3.241, 7.304, 22.063], [-1.261, 8.279, 22.063], [3.804, 10.228, 22.063], [-0.698, 11.203, 22.063], [2.166, 6.014, 24.371], [2.728, 8.938, 24.371], [-1.774, 9.913, 24.371], [3.291, 11.862, 24.371], [-1.211, 12.837, 24.371], [5.261, 9.912, 24.371], [0.196, 7.963, 24.371], [-4.306, 8.938, 24.371], [0.759, 10.887, 24.371], [4.698, 6.988, 24.371]]}, "work_of_adhesion_is_capped": "The calculated work to part is larger than the metal's own work of cohesion, so the work of adhesion is the latter. The work to part is the interface's, and a margin of under about 0.1 J/m² doesn't settle which would break first.", "notes_on_the_results": {"known_limit": "There is no Hubbard U, and no spin unless the metal is a magnet, so the oxide's metal ions at the cut face may be poorly described. ", "warnings": ["By PET-MAD's energies of known phases, these two would react, by 1.11 eV an atom. This is their contact before any new phase has grown."]}, "run_times": ["search of a film's placings with PET-MAD (120 atoms): 63 s on 16 vCPUs (AMD EPYC).", "r²SCAN+rVV10 relaxation of a slab, 5 runs (40 to 120 atoms): 23 to 516 s each on 16 vCPUs (AMD EPYC, Intel Xeon)."]}